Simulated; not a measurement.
{"formula": "Eu2Si5N8", "space_group": "Pmn2_1", "property": "magnetic ground state among collinear orders", "method": {"name": "r²SCAN", "program": "dft", "known_error": "On compounds whose moments are Eu's in our tests, it told rightly whether a magnet has a net moment or is an antiferromagnet in 40 of 65, gave a net moment to 25 of the 51 antiferromagnets, and gave moments to all 6 that have no magnetic order. Its competing phases and elements may have used one too. Put on one zero, their energies agreed within 0.13 meV per atom in nine of ten, but about one magnetic run in fifty ended in another state."}, "notes": ["The moments are spins alone, and a site's is that within a sphere whose radius is about 0.4 of its atom's shortest bond.", "A label such as Eu1 counts that element's sites, in the structure's order.", "r²SCAN can make the volume of a compound of divalent Eu 5% too small.", "r²SCAN puts europium's filled 4f states too high, so the real gap may be much wider than r²SCAN's."], "caution": "Some of these results are doubtful; see the notes after them.", "values": {"magnetic_order": "ferromagnetic", "kind_of_order_is_decided_in_this_method": false, "net_moment_μB_per_formula_unit": 14.0, "magnetisation_T": 0.9, "site_moments_μB": {"Eu1": 6.74, "Eu2": 6.74}, "list_of_orders": [{"order": "parallel spins", "energy_meV_per_magnetic_atom": 0}, {"order": "spins opposed in none of the Eu1–Eu2 pairs at 3.51 Å, none of the Eu1–Eu1 pairs at 5.67 Å, none at 5.70 Å, none of the Eu2–Eu2 pairs at 5.70 Å, all of the Eu1–Eu2 pairs at 6.07 Å and all of the Eu1–Eu1 pairs at 6.81 Å", "energy_meV_per_magnetic_atom": 0.7}, {"order": "spins opposed in 1/4 of the Eu1–Eu2 pairs at 3.51 Å, 1/4 of the Eu1–Eu1 pairs at 5.67 Å, half at 5.70 Å, half of the Eu2–Eu2 pairs at 5.70 Å, 3/4 of the Eu1–Eu2 pairs at 6.07 Å and all of the Eu1–Eu1 pairs at 6.81 Å", "energy_meV_per_magnetic_atom": 4.5}]}, "structure": {"cell": {"a": 5.696, "b": 6.81, "c": 9.323}, "sites": [["Eu", "2a", 0, 0.1123, 0], ["Eu", "2a", 0, 0.1235, 0.362], ["Si", "2a", 0, 0.5797, 0.905], ["Si", "2a", 0, 0.5978, 0.463], ["Si", "2a", 0, 0.9451, 0.6879], ["Si", "4b", 0.2482, 0.6664, 0.1826], ["N", "2a", 0, 0.4143, 0.5925], ["N", "2a", 0, 0.5749, 0.0938], ["N", "2a", 0, 0.8105, 0.8443], ["N", "2a", 0, 0.8274, 0.5257], ["N", "4b", 0.2486, 0.0867, 0.6943], ["N", "4b", 0.2496, 0.556, 0.3545]], "relaxed_in": "r²SCAN", "starting_structure": "a measured one from the Crystallography Open Database"}, "ground_state": {"method": "r²SCAN", "program": "dft", "energy_above_hull_meV_per_atom": 0}, "notes_on_the_results": {"notes": ["By their coarse meshes of k-points, the list's energies can be several meV off.", "The magnetic order is undecided, since the lowest states are too close to rank with confidence. One of them has opposed spins and no net moment, and the values are for another. The pairs that N bridges at over 140° are Eu–N–Eu at 5.67 to 6.07 Å (150 to 161°).", "This is the lowest state found from 19 collinear starts. The list's distances and energies, per Eu, are from rougher runs with fewer k-points, on the structure relaxed from parallel spins. With the full k-points, and relaxed only where that promised a gain, the best other state lies 0.7 meV per Eu higher. The list leaves out further states, from +7.9 up."]}}